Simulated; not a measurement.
{"formula": "Ba5CaAg4", "space_group": "C2/m", "property": "Bader charges", "method": {"name": "r²SCAN, with Bader's analysis of the density", "program": "our DFT code", "known_error": "In our tests on over 100 crystals, our DFT code's and VASP's mean charges of an element differed by 0.01 e in the median, and by about 0.3 e at most, in perchlorates, where our DFT code's match a calculation with all the electrons."}, "notes": ["Sites are numbered by element in the order of the structure's list, and are given only where an element's atoms differ by 0.05 e or more.", "A Bader charge is not an oxidation state: in a salt it's usually smaller, and in an alloy it also counts how the atoms share the space.", "Our own script averages the atoms' charges, and gives any maximum of the density on a bond between two like atoms of a non-metal or metalloid to those atoms.", "Electrons between the atoms, as in an electride, count as an atom's unless the density has a maximum there.", "The remaining notes are on the crystal's structure and ground state.", "r²SCAN can give a metal moments that are too large, or that the real one lacks, and can choose the wrong order."], "caution": "The crystal's structure or ground state is in some doubt; see the notes after the results.", "structure": {"cell": {"a": 21.648, "b": 4.85, "c": 8.618, "beta": 111.87}, "sites": [["Ba", "2a", 0, 0, 0], ["Ba", "4i", 0.3092, 0, 0.904], ["Ba", "4i", 0.3531, 0, 0.4613], ["Ca", "2c", 0, 0, 0.5], ["Ag", "4i", 0.1262, 0, 0.8086], ["Ag", "4i", 0.4601, 0, 0.2528]], "relaxed_in": "r²SCAN", "starting_structure": "a calculated one from the Alexandria database"}, "values": {"mean_charges_e": {"Ba": 0.8, "Ca": 1.15, "Ag": -1.28}, "charges_of_unlike_sites_e": {"Ba1": 1.08, "Ba2": 0.77, "Ba3": 0.68, "Ag1": -1.32, "Ag2": -1.24}, "mean_basin_volumes_Å3": {"Ba": 46.6, "Ca": 20.6, "Ag": 41.6}}, "ground_state": {"method": "r²SCAN", "program": "our DFT code", "energy_above_hull_meV_per_atom": 48, "magnetic_order": "ferromagnetic", "kind_of_order_is_decided_in_this_method": false}, "notes_on_the_results": {"notes": ["The remaining notes are on the crystal's structure and ground state.", "The magnetic order is undecided, since a rougher run with opposed spins, which are slight within the atomic spheres, ended near or below parallel spins and wasn't followed up.", "A distortion to a lower symmetry strains the crystal by up to 0.4% and shifts atoms by up to 0.02 Å, which is averaged out in the structure that is given."]}, "run_times": {"this_property": ["Our DFT code, r²SCAN single point with Bader charges, with its SCF unconverged (20 atoms, 120 k-points, spin-polarised): 16 min on 16 vCPUs (Intel Xeon).", "Our DFT code, r²SCAN single point with Bader charges (20 atoms, 120 k-points, spin-polarised): 9.6 min on 32 vCPUs (AMD EPYC).", "Together these used 9.4 vCPU-hours."]}}